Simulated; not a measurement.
{"formula": "C4H7KO6", "space_group": "Cc", "property": "Raman spectrum", "method": {"name": "harmonic modes at Γ, from force constants by displacements in r²SCAN+rVV10, and Born charges and Raman tensors by perturbation theory in r²SCAN, with Placzek's formula for a powder's areas at 532 nm and 300 K, off resonance", "program": "The DFT code, with our own scripts for the modes, their symmetries and their areas", "known_error": "In our tests on 40 insulators, half of 110 measured Raman lines were met within 1.4%, and nine in ten within 7%; the line of largest area was the one that is measured strongest in 8 of 10 crystals (whose spectra we took from memory), and no efficiency was set against a measured one."}, "notes": ["Strongest means of largest area. Widths aren't calculated, and a narrow line may stand taller.", "Only a few kinds of bond are examined in naming a mode's motion, so it may also stretch others.", "Stability away from Γ wasn't calculated.", "The remaining notes are on the crystal's structure and ground state.", "The gap in r²SCAN+rVV10 is typically 20 to 30% too narrow, by our tests."], "values": {"lines_allowed_by_symmetry": 105, "strongest_line_cm-1": 3022, "strongest_line_percent_of_area": 12, "strongest_line_efficiency_1e-9_per_cm_per_sr": 42, "total_efficiency_1e-9_per_cm_per_sr": 340, "lines": [{"frequency_cm-1": 52, "symmetry": "A″", "area_percent_of_strongest": 6, "kinetic_energy_and_motion": "O 63%, C 25%"}, {"frequency_cm-1": 78, "symmetry": "A″", "area_percent_of_strongest": 7, "kinetic_energy_and_motion": "K 43%, O 40%"}, {"frequency_cm-1": 79, "symmetry": "A′", "area_percent_of_strongest": 4, "kinetic_energy_and_motion": "O 45%, K 42%"}, {"frequency_cm-1": 87, "symmetry": "A′", "area_percent_of_strongest": 2, "kinetic_energy_and_motion": "O 52%, K 29%, C 16%"}, {"frequency_cm-1": 95, "symmetry": "A″", "area_percent_of_strongest": 7, "kinetic_energy_and_motion": "O 52%, K 31%"}, {"frequency_cm-1": 100, "symmetry": "A′", "area_percent_of_strongest": 29, "kinetic_energy_and_motion": "O 74%; turns C₄H₅O₅ groups"}, {"frequency_cm-1": 103, "symmetry": "A″", "area_percent_of_strongest": 3, "kinetic_energy_and_motion": "O 72%, C 23%"}, {"frequency_cm-1": 106, "symmetry": "A′", "area_percent_of_strongest": 2, "kinetic_energy_and_motion": "O 66%, C 23%; bends C₄H₅O₅ groups"}, {"frequency_cm-1": 113, "symmetry": "A″", "area_percent_of_strongest": 17, "kinetic_energy_and_motion": "O 62%, K 31%"}, {"frequency_cm-1": 117, "symmetry": "A′", "area_percent_of_strongest": 21, "kinetic_energy_and_motion": "O 86%"}, {"frequency_cm-1": 119, "symmetry": "A′", "area_percent_of_strongest": 9, "kinetic_energy_and_motion": "O 54%, C 24%, K 15%"}, {"frequency_cm-1": 122, "symmetry": "A″", "area_percent_of_strongest": 3, "kinetic_energy_and_motion": "O 80%"}, {"frequency_cm-1": 129, "symmetry": "A′", "area_percent_of_strongest": 19, "kinetic_energy_and_motion": "O 57%, K 35%"}, {"frequency_cm-1": 131, "symmetry": "A″", "area_percent_of_strongest": 11, "kinetic_energy_and_motion": "O 78%, C 16%"}, {"frequency_cm-1": 142, "symmetry": "A″", "area_percent_of_strongest": 13, "kinetic_energy_and_motion": "O 71%, K 23%"}, {"frequency_cm-1": 143, "symmetry": "A′", "area_percent_of_strongest": 6, "kinetic_energy_and_motion": "O 73%, K 16%"}, {"frequency_cm-1": 150, "symmetry": "A″", "area_percent_of_strongest": 10, "kinetic_energy_and_motion": "O 60%, K 22%, C 16%"}, {"frequency_cm-1": 151, "symmetry": "A″", "area_percent_of_strongest": 5, "kinetic_energy_and_motion": "O 63%, C 23%"}, {"frequency_cm-1": 158, "symmetry": "A′", "area_percent_of_strongest": 3, "kinetic_energy_and_motion": "O 82%"}, {"frequency_cm-1": 163, "symmetry": "A′", "area_percent_of_strongest": 4, "kinetic_energy_and_motion": "O 63%, K 22%"}, {"frequency_cm-1": 164, "symmetry": "A″", "area_percent_of_strongest": 2, "kinetic_energy_and_motion": "K 58%, O 37%"}, {"frequency_cm-1": 182, "symmetry": "A″", "area_percent_of_strongest": 5, "kinetic_energy_and_motion": "O 54%, K 28%"}, {"frequency_cm-1": 183, "symmetry": "A′", "area_percent_of_strongest": 1, "kinetic_energy_and_motion": "K 40%, O 38%, C 18%"}, {"frequency_cm-1": 194, "symmetry": "A′", "area_percent_of_strongest": 3, "kinetic_energy_and_motion": "O 57%, K 28%"}, {"frequency_cm-1": 202, "symmetry": "A″", "area_percent_of_strongest": 2, "kinetic_energy_and_motion": "O 70%, K 19%"}, {"frequency_cm-1": 215, "symmetry": "A″", "area_percent_of_strongest": 7, "kinetic_energy_and_motion": "O 73%"}, {"frequency_cm-1": 227, "symmetry": "A′", "area_percent_of_strongest": 7, "kinetic_energy_and_motion": "O 78%"}, {"frequency_cm-1": 290, "symmetry": "A′", "area_percent_of_strongest": 2, "kinetic_energy_and_motion": "O 67%, C 25%; bends C₄H₅O₅ groups"}, {"frequency_cm-1": 295, "symmetry": "A″", "area_percent_of_strongest": 1, "kinetic_energy_and_motion": "O 63%, C 26%; bends C₄H₅O₅ groups"}, {"frequency_cm-1": 317, "symmetry": "A′", "area_percent_of_strongest": 3, "kinetic_energy_and_motion": "O 75%, C 16%"}, {"frequency_cm-1": 318, "symmetry": "A″", "area_percent_of_strongest": 2, "kinetic_energy_and_motion": "O 72%, C 18%; shifts H₂O groups"}, {"frequency_cm-1": 362, "symmetry": "A″", "area_percent_of_strongest": 1, "kinetic_energy_and_motion": "O 78%; bends C₄H₅O₅ groups"}, {"frequency_cm-1": 367, "symmetry": "A′", "area_percent_of_strongest": 2, "kinetic_energy_and_motion": "O 71%, C 16%; bends C₄H₅O₅ groups"}, {"frequency_cm-1": 435, "symmetry": "A″", "area_percent_of_strongest": 2, "kinetic_energy_and_motion": "O 60%, H 26%; bends C₄H₅O₅ groups"}, {"frequency_cm-1": 444, "symmetry": "A′", "area_percent_of_strongest": 5, "kinetic_energy_and_motion": "O 65%, H 23%; bends C₄H₅O₅ groups"}, {"frequency_cm-1": 495, "symmetry": "A′", "area_percent_of_strongest": 4, "kinetic_energy_and_motion": "O 62%, C 20%, H 17%; bends C₄H₅O₅ groups"}, {"frequency_cm-1": 497, "symmetry": "A″", "area_percent_of_strongest": 4, "kinetic_energy_and_motion": "O 61%, C 22%, H 17%; bends C₄H₅O₅ groups"}, {"frequency_cm-1": 549, "symmetry": "A′", "area_percent_of_strongest": 7, "kinetic_energy_and_motion": "O 59%, C 29%; bends C₄H₅O₅ groups"}, {"frequency_cm-1": 554, "symmetry": "A″", "area_percent_of_strongest": 4, "kinetic_energy_and_motion": "O 60%, C 28%; bends C₄H₅O₅ groups"}, {"frequency_cm-1": 630, "symmetry": "A′", "area_percent_of_strongest": 5, "kinetic_energy_and_motion": "C 44%, O 35%, H 21%; bends C₄H₅O₅ groups"}, {"frequency_cm-1": 631, "symmetry": "A″", "area_percent_of_strongest": 2, "kinetic_energy_and_motion": "C 47%, O 37%, H 16%; bends C₄H₅O₅ groups"}, {"frequency_cm-1": 656, "symmetry": "A′", "area_percent_of_strongest": 2, "kinetic_energy_and_motion": "H 86%; turns H₂O groups"}, {"frequency_cm-1": 667, "symmetry": "A″", "area_percent_of_strongest": "<1", "kinetic_energy_and_motion": "H 69%, O 16%; turns H₂O groups"}, {"frequency_cm-1": 672, "symmetry": "A′", "area_percent_of_strongest": 1, "kinetic_energy_and_motion": "O 44%, C 42%; bends C₄H₅O₅ groups"}, {"frequency_cm-1": 673, "symmetry": "A″", "area_percent_of_strongest": 2, "kinetic_energy_and_motion": "H 52%, O 27%, C 21%"}, {"frequency_cm-1": 686, "symmetry": "A″", "area_percent_of_strongest": "<1", "kinetic_energy_and_motion": "H 73%; turns H₂O groups"}, {"frequency_cm-1": 704, "symmetry": "A′", "area_percent_of_strongest": 3, "kinetic_energy_and_motion": "H 81%; turns H₂O groups"}, {"frequency_cm-1": 734, "symmetry": "A″", "area_percent_of_strongest": 4, "kinetic_energy_and_motion": "H 77%; turns H₂O groups"}, {"frequency_cm-1": 744, "symmetry": "A′", "area_percent_of_strongest": "<1", "kinetic_energy_and_motion": "H 71%, C 24%; turns H₂O groups"}, {"frequency_cm-1": 748, "symmetry": "A″", "area_percent_of_strongest": 2, "kinetic_energy_and_motion": "C 51%, H 36%; bends C₄H₅O₅ groups"}, {"frequency_cm-1": 757, "symmetry": "A′", "area_percent_of_strongest": "<1", "kinetic_energy_and_motion": "H 52%, C 35%; bends C₄H₅O₅ groups"}, {"frequency_cm-1": 786, "symmetry": "A′", "area_percent_of_strongest": 13, "kinetic_energy_and_motion": "O 48%, C 45%; bends C₄H₅O₅ groups"}, {"frequency_cm-1": 788, "symmetry": "A″", "area_percent_of_strongest": "<1", "kinetic_energy_and_motion": "O 48%, C 44%; bends C₄H₅O₅ groups"}, {"frequency_cm-1": 902, "symmetry": "A″", "area_percent_of_strongest": "<1", "kinetic_energy_and_motion": "C 42%, O 37%, H 21%"}, {"frequency_cm-1": 903, "symmetry": "A′", "area_percent_of_strongest": 3, "kinetic_energy_and_motion": "C 42%, O 35%, H 22%"}, {"frequency_cm-1": 920, "symmetry": "A′", "area_percent_of_strongest": 6, "kinetic_energy_and_motion": "C 50%, H 26%, O 25%"}, {"frequency_cm-1": 923, "symmetry": "A″", "area_percent_of_strongest": 1, "kinetic_energy_and_motion": "C 52%, H 24%, O 24%"}, {"frequency_cm-1": 970, "symmetry": "A″", "area_percent_of_strongest": 2, "kinetic_energy_and_motion": "C 40%, H 37%, O 23%"}, {"frequency_cm-1": 973, "symmetry": "A′", "area_percent_of_strongest": 11, "kinetic_energy_and_motion": "H 69%, C 19%; bends C₄H₅O₅ groups"}, {"frequency_cm-1": 984, "symmetry": "A′", "area_percent_of_strongest": 26, "kinetic_energy_and_motion": "C 41%, H 40%, O 19%"}, {"frequency_cm-1": 1002, "symmetry": "A″", "area_percent_of_strongest": 1, "kinetic_energy_and_motion": "H 70%, C 22%; bends C₄H₅O₅ groups"}, {"frequency_cm-1": 1053, "symmetry": "A′", "area_percent_of_strongest": 5, "kinetic_energy_and_motion": "C 58%, H 36%; bends C₄H₅O₅ groups"}, {"frequency_cm-1": 1058, "symmetry": "A″", "area_percent_of_strongest": 2, "kinetic_energy_and_motion": "C 55%, H 39%; bends C₄H₅O₅ groups"}, {"frequency_cm-1": 1105, "symmetry": "A″", "area_percent_of_strongest": 3, "kinetic_energy_and_motion": "C 62%, O 25%; stretches C–O"}, {"frequency_cm-1": 1106, "symmetry": "A′", "area_percent_of_strongest": 3, "kinetic_energy_and_motion": "C 64%, O 24%; stretches C–O"}, {"frequency_cm-1": 1176, "symmetry": "A′", "area_percent_of_strongest": 2, "kinetic_energy_and_motion": "H 84%; bends C₄H₅O₅ groups"}, {"frequency_cm-1": 1178, "symmetry": "A″", "area_percent_of_strongest": "<1", "kinetic_energy_and_motion": "H 89%; bends C₄H₅O₅ groups"}, {"frequency_cm-1": 1206, "symmetry": "A″", "area_percent_of_strongest": "<1", "kinetic_energy_and_motion": "H 72%, C 21%; bends C₄H₅O₅ groups"}, {"frequency_cm-1": 1208, "symmetry": "A′", "area_percent_of_strongest": 3, "kinetic_energy_and_motion": "H 78%, C 16%; bends C₄H₅O₅ groups"}, {"frequency_cm-1": 1247, "symmetry": "A″", "area_percent_of_strongest": 1, "kinetic_energy_and_motion": "H 67%, C 23%; bends C₄H₅O₅ groups"}, {"frequency_cm-1": 1247, "symmetry": "A′", "area_percent_of_strongest": 3, "kinetic_energy_and_motion": "H 71%, C 24%; bends C₄H₅O₅ groups"}, {"frequency_cm-1": 1290, "symmetry": "A″", "area_percent_of_strongest": 5, "kinetic_energy_and_motion": "H 42%, C 36%, O 23%"}, {"frequency_cm-1": 1291, "symmetry": "A′", "area_percent_of_strongest": 5, "kinetic_energy_and_motion": "H 38%, C 36%, O 26%"}, {"frequency_cm-1": 1312, "symmetry": "A′", "area_percent_of_strongest": 7, "kinetic_energy_and_motion": "H 49%, C 36%; bends C₄H₅O₅ groups"}, {"frequency_cm-1": 1321, "symmetry": "A″", "area_percent_of_strongest": 4, "kinetic_energy_and_motion": "H 53%, C 34%; bends C₄H₅O₅ groups"}, {"frequency_cm-1": 1369, "symmetry": "A′", "area_percent_of_strongest": 2, "kinetic_energy_and_motion": "H 68%, C 24%; bends C₄H₅O₅ groups"}, {"frequency_cm-1": 1377, "symmetry": "A″", "area_percent_of_strongest": 2, "kinetic_energy_and_motion": "H 75%, C 20%; bends C₄H₅O₅ groups"}, {"frequency_cm-1": 1405, "symmetry": "A″", "area_percent_of_strongest": "<1", "kinetic_energy_and_motion": "C 55%, H 26%, O 19%; stretches C–O"}, {"frequency_cm-1": 1409, "symmetry": "A′", "area_percent_of_strongest": 11, "kinetic_energy_and_motion": "C 50%, H 34%, O 16%"}, {"frequency_cm-1": 1447, "symmetry": "A′", "area_percent_of_strongest": 3, "kinetic_energy_and_motion": "H 89%; bends C₄H₅O₅ groups"}, {"frequency_cm-1": 1448, "symmetry": "A″", "area_percent_of_strongest": 4, "kinetic_energy_and_motion": "H 87%; bends C₄H₅O₅ groups"}, {"frequency_cm-1": 1456, "symmetry": "A′", "area_percent_of_strongest": "<1", "kinetic_energy_and_motion": "H 83%; bends C₄H₅O₅ groups"}, {"frequency_cm-1": 1467, "symmetry": "A″", "area_percent_of_strongest": "<1", "kinetic_energy_and_motion": "H 84%; bends C₄H₅O₅ groups"}, {"frequency_cm-1": 1514, "symmetry": "A′", "area_percent_of_strongest": 1, "kinetic_energy_and_motion": "H 73%, C 21%; bends C₄H₅O₅ groups"}, {"frequency_cm-1": 1515, "symmetry": "A″", "area_percent_of_strongest": "<1", "kinetic_energy_and_motion": "H 73%, C 21%; bends C₄H₅O₅ groups"}, {"frequency_cm-1": 1593, "symmetry": "A′", "area_percent_of_strongest": 13, "kinetic_energy_and_motion": "C 60%, O 29%; stretches C–O antisymmetrically"}, {"frequency_cm-1": 1603, "symmetry": "A″", "area_percent_of_strongest": 5, "kinetic_energy_and_motion": "C 59%, O 28%; stretches C–O antisymmetrically"}, {"frequency_cm-1": 1658, "symmetry": "A′", "area_percent_of_strongest": "<1", "kinetic_energy_and_motion": "H 91%; bends H₂O groups"}, {"frequency_cm-1": 1659, "symmetry": "A″", "area_percent_of_strongest": "<1", "kinetic_energy_and_motion": "H 82%; bends H₂O groups"}, {"frequency_cm-1": 1700, "symmetry": "A′", "area_percent_of_strongest": 25, "kinetic_energy_and_motion": "C 65%, O 31%; stretches C–O"}, {"frequency_cm-1": 1709, "symmetry": "A″", "area_percent_of_strongest": 3, "kinetic_energy_and_motion": "C 59%, O 29%; stretches C–O"}, {"frequency_cm-1": 2129, "symmetry": "A′", "area_percent_of_strongest": 31, "kinetic_energy_and_motion": "H 83%; stretches O–H"}, {"frequency_cm-1": 2143, "symmetry": "A″", "area_percent_of_strongest": 23, "kinetic_energy_and_motion": "H 83%; stretches O–H"}, {"frequency_cm-1": 3022, "symmetry": "A′", "area_percent_of_strongest": 100, "kinetic_energy_and_motion": "H 93%; stretches C–H"}, {"frequency_cm-1": 3023, "symmetry": "A″", "area_percent_of_strongest": 5, "kinetic_energy_and_motion": "H 93%; stretches C–H"}, {"frequency_cm-1": 3047, "symmetry": "A′", "area_percent_of_strongest": 48, "kinetic_energy_and_motion": "H 95%; stretches C–H symmetrically"}, {"frequency_cm-1": 3047, "symmetry": "A″", "area_percent_of_strongest": 6, "kinetic_energy_and_motion": "H 95%; stretches C–H symmetrically"}, {"frequency_cm-1": 3058, "symmetry": "A′", "area_percent_of_strongest": 42, "kinetic_energy_and_motion": "H 93%; stretches O–H"}, {"frequency_cm-1": 3094, "symmetry": "A″", "area_percent_of_strongest": 10, "kinetic_energy_and_motion": "H 93%; stretches O–H"}, {"frequency_cm-1": 3109, "symmetry": "A″", "area_percent_of_strongest": 10, "kinetic_energy_and_motion": "H 91%; stretches C–H antisymmetrically"}, {"frequency_cm-1": 3109, "symmetry": "A′", "area_percent_of_strongest": 20, "kinetic_energy_and_motion": "H 90%; stretches C–H antisymmetrically"}, {"frequency_cm-1": 3413, "symmetry": "A′", "area_percent_of_strongest": 44, "kinetic_energy_and_motion": "H 95%; stretches O–H"}, {"frequency_cm-1": 3420, "symmetry": "A″", "area_percent_of_strongest": 7, "kinetic_energy_and_motion": "H 95%; stretches O–H"}, {"frequency_cm-1": 3487, "symmetry": "A′", "area_percent_of_strongest": 22, "kinetic_energy_and_motion": "H 93%; stretches O–H"}, {"frequency_cm-1": 3491, "symmetry": "A″", "area_percent_of_strongest": 11, "kinetic_energy_and_motion": "H 93%; stretches O–H"}], "optical_modes_by_where_symmetry_allows_them": {"Raman and infrared": "52A′ + 53A″"}, "mean_electronic_permittivity": 2.35}, "structure": {"cell": {"a": 10.377, "b": 10.303, "c": 7.541, "beta": 121.08}, "sites": [["K", "4a", 0.0027, 0.0634, 0.0018], ["H", "4a", 0.0326, 0.3095, 0.6596], ["H", "4a", 0.157, 0.4378, 0.6864], ["H", "4a", 0.1744, 0.3237, 0.2513], ["H", "4a", 0.2821, 0.0542, 0.7719], ["H", "4a", 0.3632, 0.2801, 0.7964], ["H", "4a", 0.3126, 0.104, 0.0829], ["H", "4a", 0.4237, 0.121, 0.325], ["C", "4a", 0.1488, 0.3436, 0.7464], ["C", "4a", 0.1865, 0.2313, 0.4896], ["C", "4a", 0.2026, 0.3565, 0.9753], ["C", "4a", 0.247, 0.2445, 0.7201], ["O", "4a", 0.1038, 0.142, 0.3868], ["O", "4a", 0.1055, 0.3313, 0.0279], ["O", "4a", 0.2263, 0.3273, 0.4145], ["O", "4a", 0.2367, 0.127, 0.8086], ["O", "4a", 0.3285, 0.082, 0.2189], ["O", "4a", 0.3352, 0.388, 0.0974]], "relaxed_in": "r²SCAN+rVV10", "starting_structure": "a measured one from the Crystallography Open Database"}, "ground_state": {"method": "r²SCAN+rVV10", "program": "dft", "energy_above_hull_meV_per_atom": 103, "magnetic_order": "none"}, "notes_on_the_results": {"notes": ["In the vibration at 3022 cm⁻¹, with the largest move of an atom taken as 0.1 Å, the first-order changes of length include 0.00 to +0.02 Å for O–H (0.98 to 1.06 Å long, and changing most at 1.00) and +0.01 to +0.11 Å for C–H (1.09 to 1.10 Å long).", "For the three strongest lines, the sites with at least 15% of the kinetic energy are: H5 (86%) in the A′ line at 3022 cm⁻¹; H2 (52%) and H1 (39%) in the A′ line at 3047 cm⁻¹; H7 (88%) in the A′ line at 3413 cm⁻¹. An element's sites are numbered in the structure's order.", "Polar modes are given at their transverse frequencies, with only the Raman area that is scattered within about 15 cm⁻¹ of those. Their longitudinal and oblique waves scatter at other frequencies, up to 3510 cm⁻¹, and are left out of the lines, the total and the shares."]}, "run_times": {"this_property": ["r²SCAN+rVV10 finite-difference Γ-point phonons with their ground state (36 atoms, 32 k-points): 8.0 min on 16 vCPUs (Intel Xeon).", "r²SCAN DFPT permittivity and Born charges with their ground state (36 atoms, 32 k-points, further k-points of its own for the field's response): 14 s on 16 vCPUs (AMD EPYC).", "r²SCAN DFPT Raman tensors and χ⁽²⁾ with their ground state (36 atoms, 18 k-points, 3×3×3 k-mesh for the density and further k-points of its own for the field's response): 38 s on 16 vCPUs (AMD EPYC).", "Together these used 2.4 vCPU-hours."]}}